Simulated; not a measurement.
{"formula": "Mn2TaSe6", "space_group": "C2/m", "property": "band gap", "method": {"name": "HSE06, without phonons or spin–orbit coupling", "program": "dft", "known_error": "In our tests HSE06 left no gap in two magnets that are measured to have one of about 1 eV or more."}, "notes": ["The calculation keeps the crystal's symmetry, so it could miss a gap that needs orbitals or charges to order, or atoms to pair.", "Spin–orbit coupling, which is left out, can open a gap in a partly filled 4d or 5d shell.", "The remaining notes are on the crystal's structure and ground state.", "Without a U, r²SCAN+rVV10 can turn an insulating sulfide or selenide with moments into a metal, as r²SCAN did GaV₄S₈ in our tests, though most such metals had no gap in HSE06 either.", "r²SCAN+rVV10 can give a metal moments that are too large, or that the real one lacks, and can choose the wrong order."], "values": {"band_gap_eV": 0.0}, "structure": {"cell": {"a": 13.435, "b": 3.567, "c": 8.583, "beta": 106.46}, "sites": [["Mn", "4i", 0.3328, 0, 0.6665], ["Ta", "2a", 0, 0, 0], ["Se", "4i", 0.0288, 0, 0.3069], ["Se", "4i", 0.3029, 0, 0.3679], ["Se", "4i", 0.3567, 0, 0.9718]], "relaxed_in": "r²SCAN+rVV10", "starting_structure": "a calculated one, made by putting other elements into a structure from the Materials Project or the Crystallography Open Database and relaxing it with the learned potential PET-OMat"}, "ground_state": {"method": "r²SCAN+rVV10", "program": "dft", "energy_above_hull_meV_per_atom": 25, "band_gap_eV": 0.0, "band_gap_with_spin_orbit_eV": 0.0, "magnetic_order": "ferromagnetic"}, "notes_on_the_results": {"notes": ["It isn't counted as a half-metal in HSE06: the minority spin has a gap of 0.26 eV, but the Fermi level lies at or beyond its upper edge."]}, "run_times": {"this_property": ["HSE06 single point with band energies (9 atoms, 96 k-points, bands at 14 k-points, spin-polarised): 86 min on 16 vCPUs (AMD EPYC).", "PBEsol+U single point, 6 runs (9 atoms, 16 k-points, spin-polarised): 4 to 26 s each on 4 vCPUs, summing to 60 s.", "PBEsol+U search for the lowest filling of the orbitals (9 atoms, 16 k-points, spin-polarised, light settings): 36 s on 4 vCPUs (Intel Xeon 6975P-C).", "HSE06 single point with band energies (9 atoms, 96 k-points, bands at 14 k-points, spin-polarised): 91 s on 16 vCPUs (AMD EPYC).", "Together these used 23 vCPU-hours."]}}